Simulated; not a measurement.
{"material": "amorphous SiO₂/largely crystalline HfO₂ with an oxide layer of 50% Ce and 50% Po", "family": "dipole layers between amorphous silica and largely crystalline hafnia", "design": {"dopant": "Ce", "codopant": "Po", "share": 50}, "added_cations_1e14_per_cm2": {"Ce": 3.63, "Po": 3.63}, "method": "Learned potentials made this structure. NEP89 quenched the two films, and PET-MAD relaxed them, and then, with every mass set to 25 u, melted the middle of the stack at 5000 K, held it at 3200 K for 4.5 ps, cooled it to 1400 K in 9 ps and then to 100 K, and relaxed it. r²SCAN at 500 eV (PAW, Γ point, dipole correction) then relaxed it for up to 12 steps, towards 0.12 eV/Å. Atoms tagged 0 stayed where the potentials put them, and those tagged 2 moved as one body. The undoped stacks' and crystalline oxides' values were calculated beforehand in the DFT code, with the same PAW files. A threshold shift is the vacuum step of a blank, which is the same stack with a layer of HfO₂, less this stack's.", "check_against_measurements": "This method missed its check: for six elements, differences between mean shifts were 0.32 V off, where 0.25 was allowed and predicting no change gives 0.44. That supports a large change's direction, and not its size. The other quantities are unchecked. No measured shift was compared for Ce. No measured shift was compared for Po.", "limits": "There is no silicon channel, gate metal or fixed charge, and the layer was put at the interface by hand. The potentials have no explicit long-range electrostatics. PET-MAD's energies favour large dipoles more than r²SCAN's do, so it probably exaggerates differences between layers. The slab's free faces can set its gap. The melt's height is fixed by an assumed volume for each oxide, which the added thickness mostly repeats.", "note": "This is one small glass. Its step scatters from glass to glass by 0.6 to 1.2 V, depending on the layer, so only the mean of many is a prediction. A state's shares are as the DFT code divides it among the atoms, and another division would give other shares.", "zero_of_the_shifts": "The blank only adds HfO₂ to HfO₂, which should shift nothing, yet its vacuum step lies 0.26 ± 0.05 V from that of the stack with no layer, for an unknown cause. So the zero of these shifts is unsure by about that much, and those from the blank were mostly more negative than the measured ones.", "threshold_shift_of_all_cells_V": {"mean": -0.741, "standard_error": 0.06, "cells": 122, "mean_from_the_stack_with_no_layer": -0.474}, "r2SCAN": {"vacuum_step_hafnia_less_silica_eV": -0.999, "slab_gap_eV": 1.586, "highest_filled_state_shares": {"O": 0.96, "Si": 0.0, "Hf": 0.04, "Po": 0.0, "Ce": 0.0}, "lowest_empty_state_shares": {"O": 0.04, "Si": 0.0, "Hf": 0.0, "Po": 0.0, "Ce": 0.95}, "threshold_shift_V": -0.501, "largest_force_left_eV_per_angstrom": 0.042, "dopants": {"Ce": {"effective_coordination_number": 4.7, "oxygen_bond_angstrom": 2.213, "share_of_its_oxygens_on_Si": 0.35, "share_of_its_oxygens_on_Hf": 0.8}, "Po": {"effective_coordination_number": 3.73, "oxygen_bond_angstrom": 2.089, "share_of_its_oxygens_on_Si": 0.44, "share_of_its_oxygens_on_Hf": 0.56}}, "Si_O_Si_bridges": 38, "oxygens_on_one_Si": 20, "O_O_bonds": 0}, "structure_from_the_learned_potentials": {"cell_angstrom": [10.5, 10.5, 30.0], "elements": "O Si O O O O Si O O O Si O O O Si O O Si O Si O Si O O O Si O Si Si O Si Si O O O O Si O O O O O Si O O O O O Si Si Si Si O O O O O O O O Si O O Si Si Si O O Si O Si O O Hf O Hf Hf Hf Hf O Hf O Hf Hf O O Hf O Hf O Hf O Hf O O Hf O O O Hf O Hf O O O O O O O O O O Hf O O O O O O O O O O O Hf Hf Hf O Hf O O Hf O O O O Hf O Hf O Hf O O O O O O O O O O O O Po O Ce Po Po Ce O Po O O O O O Ce Ce", "tags": "010100001001101001000101011101000010001111011110110101011011111010010011112211221221121212112222111112212221122121222111122212211112121112222121111111111111111111111111", "positions_angstrom": [[2.121, 7.28, 5.431], [6.882, 9.329, 9.878], [10.264, 1.556, 8.166], [0.57, 5.323, 14.283], [2.691, 8.242, 7.92], [8.355, 8.876, 6.986], [4.831, 10.38, 6.315], [0.05, 10.174, 6.205], [7.992, 2.454, 11.026], [6.27, 8.581, 8.554], [0.687, 0.964, 6.942], [5.553, 1.326, 11.673], [1.324, 2.693, 10.256], [10.127, 7.461, 5.802], [5.311, 8.015, 12.245], [0.096, 8.623, 8.218], [5.405, 4.219, 6.581], [4.972, 4.364, 9.923], [1.073, 3.748, 7.771], [0.381, 2.865, 8.925], [3.674, 9.359, 5.736], [8.839, 3.878, 10.93], [3.021, 3.514, 5.908], [5.9, 9.046, 11.132], [0.8, 4.905, 5.447], [0.546, 2.96, 18.216], [8.631, 4.309, 15.715], [1.657, 4.126, 14.077], [0.868, 6.426, 6.015], [3.361, 4.18, 10.069], [1.425, 3.586, 6.196], [3.498, 0.993, 8.537], [4.831, 1.484, 5.841], [4.603, 10.494, 7.907], [6.927, 0.455, 9.654], [6.742, 6.724, 6.824], [9.913, 8.779, 6.756], [4.023, 2.496, 8.139], [3.442, 0.634, 10.079], [3.859, 7.493, 11.737], [5.966, 1.451, 18.212], [7.799, 5.14, 10.958], [6.857, 8.356, 7.068], [5.279, 4.761, 11.463], [2.836, 5.903, 19.178], [9.632, 3.746, 9.519], [9.946, 7.623, 12.144], [1.055, 6.288, 7.634], [6.636, 5.278, 12.118], [7.917, 5.159, 16.902], [1.317, 7.613, 8.523], [9.505, 9.002, 11.342], [0.813, 2.128, 5.793], [8.389, 8.738, 10.175], [2.126, 0.716, 7.685], [2.058, 4.398, 12.474], [3.19, 2.285, 12.022], [6.137, 9.443, 6.072], [5.885, 3.018, 9.68], [5.302, 8.581, 13.78], [3.959, 0.955, 11.576], [9.739, 4.05, 12.247], [3.975, 7.221, 16.993], [5.452, 5.758, 7.194], [6.607, 1.803, 10.501], [3.242, 7.932, 6.403], [4.287, 6.706, 6.587], [3.51, 10.259, 12.559], [4.372, 2.923, 6.596], [5.309, 5.519, 8.801], [2.453, 3.464, 11.205], [6.465, 6.859, 12.404], [7.016, 4.26, 17.895], [2.604, 8.828, 17.136], [2.6, 3.494, 22.548], [4.35, 4.908, 23.034], [4.366, 2.132, 17.124], [2.705, 5.509, 17.053], [4.35, 10.155, 23.047], [6.104, 6.02, 22.753], [7.444, 2.886, 14.921], [9.599, 3.49, 22.552], [0.85, 4.905, 23.034], [2.654, 0.479, 19.902], [5.636, 2.591, 15.669], [2.6, 0.768, 22.751], [9.872, 5.35, 19.629], [4.349, 8.781, 24.519], [1.369, 0.857, 15.625], [7.846, 3.533, 24.506], [5.934, 0.904, 20.175], [7.129, 4.542, 13.464], [9.601, 2.239, 24.136], [2.599, 8.742, 22.564], [4.346, 3.536, 24.505], [0.851, 10.154, 23.047], [8.887, 10.222, 12.185], [7.592, 10.323, 20.967], [0.997, 4.863, 20.818], [7.453, 0.218, 17.375], [0.881, 0.106, 20.873], [7.852, 4.906, 23.037], [0.85, 6.34, 24.565], [7.26, 2.41, 20.395], [4.351, 1.097, 24.564], [6.097, 3.496, 22.55], [6.098, 8.743, 22.564], [9.046, 5.947, 17.771], [3.737, 3.833, 18.032], [0.851, 1.096, 24.566], [0.853, 3.534, 24.504], [6.334, 6.814, 19.28], [2.6, 7.487, 24.143], [0.495, 2.012, 16.963], [7.856, 6.34, 24.567], [9.6, 0.763, 22.756], [6.102, 0.768, 22.753], [0.07, 7.204, 19.222], [9.684, 3.311, 19.052], [2.54, 8.916, 19.212], [1.522, 2.288, 19.406], [9.601, 6.018, 22.749], [9.598, 8.739, 22.562], [4.35, 6.341, 24.563], [5.8, 8.285, 20.543], [7.849, 10.153, 23.049], [6.1, 2.244, 24.134], [8.94, 0.54, 18.703], [2.807, 3.929, 20.018], [0.555, 9.535, 10.932], [8.187, 5.177, 20.754], [2.601, 2.244, 24.133], [4.425, 10.129, 20.918], [2.599, 6.02, 22.749], [3.108, 0.431, 17.896], [6.041, 9.518, 18.982], [10.02, 7.838, 17.145], [7.85, 1.094, 24.569], [9.602, 7.486, 24.143], [0.85, 8.781, 24.519], [6.102, 7.489, 24.145], [4.036, 2.045, 20.12], [7.846, 8.78, 24.52], [3.243, 1.58, 15.545], [0.365, 0.107, 14.093], [1.467, 7.098, 16.861], [8.411, 1.865, 13.593], [6.958, 6.227, 16.142], [1.102, 4.473, 18.001], [0.735, 9.563, 16.798], [9.495, 7.251, 15.311], [4.408, 4.67, 20.918], [1.553, 7.145, 10.068], [1.779, 8.075, 11.854], [4.148, 7.422, 20.878], [9.363, 1.351, 20.434], [4.67, 10.41, 14.486], [2.131, 7.345, 20.478], [6.122, 7.787, 17.248], [8.204, 8.792, 17.273], [10.096, 1.372, 12.714], [8.112, 1.431, 16.105], [5.756, 9.828, 16.283], [1.053, 2.614, 14.262], [2.98, 9.577, 15.282], [2.698, 4.536, 15.289], [6.357, 4.404, 19.914], [9.23, 5.933, 13.774]]}, "structure_after_r2SCAN": {"cell_angstrom": [10.5, 10.5, 30.0], "elements": "O Si O O O O Si O O O Si O O O Si O O Si O Si O Si O O O Si O Si Si O Si Si O O O O Si O O O O O Si O O O O O Si Si Si Si O O O O O O O O Si O O Si Si Si O O Si O Si O O Hf O Hf Hf Hf Hf O Hf O Hf Hf O O Hf O Hf O Hf O Hf O O Hf O O O Hf O Hf O O O O O O O O O O Hf O O O O O O O O O O O Hf Hf Hf O Hf O O Hf O O O O Hf O Hf O Hf O O O O O O O O O O O O Po O Ce Po Po Ce O Po O O O O O Ce Ce", "tags": "010100001001101001000101011101000010001111011110110101011011111010010011112211221221121212112222111112212221122121222111122212211112121112222121111111111111111111111111", "positions_angstrom": [[2.121, 7.28, 5.431], [6.881, 9.374, 9.847], [10.264, 1.556, 8.166], [0.56, 5.504, 14.155], [2.691, 8.242, 7.92], [8.355, 8.876, 6.986], [4.831, 10.38, 6.315], [0.05, 10.174, 6.205], [7.977, 2.488, 10.969], [6.27, 8.581, 8.554], [0.687, 0.964, 6.942], [5.532, 1.331, 11.643], [1.306, 2.708, 10.267], [10.127, 7.461, 5.802], [5.31, 8.124, 12.24], [0.096, 8.623, 8.218], [5.405, 4.219, 6.581], [4.935, 4.396, 9.92], [1.073, 3.748, 7.771], [0.381, 2.865, 8.925], [3.674, 9.359, 5.736], [8.808, 3.929, 10.884], [3.021, 3.514, 5.908], [5.892, 9.119, 11.096], [0.8, 4.905, 5.447], [0.558, 3.261, 18.092], [8.664, 4.52, 15.611], [1.636, 4.294, 13.999], [0.868, 6.426, 6.015], [3.323, 4.233, 10.015], [1.425, 3.586, 6.196], [3.498, 0.993, 8.537], [4.831, 1.484, 5.841], [4.603, 10.494, 7.907], [6.912, 0.499, 9.606], [6.742, 6.724, 6.824], [9.913, 8.779, 6.756], [4.023, 2.496, 8.139], [3.398, 0.651, 10.071], [3.836, 7.617, 11.769], [5.957, 1.71, 18.078], [7.746, 5.177, 10.88], [6.857, 8.356, 7.068], [5.229, 4.844, 11.449], [2.831, 6.192, 19.04], [9.629, 3.769, 9.489], [9.914, 7.699, 12.098], [1.055, 6.288, 7.634], [6.607, 5.367, 12.054], [7.917, 5.401, 16.749], [1.317, 7.613, 8.523], [9.503, 9.08, 11.302], [0.813, 2.128, 5.793], [8.398, 8.81, 10.128], [2.126, 0.716, 7.685], [2.054, 4.52, 12.393], [3.226, 2.389, 11.98], [6.137, 9.443, 6.072], [5.84, 3.049, 9.7], [5.333, 8.754, 13.743], [3.923, 1.016, 11.546], [9.682, 4.093, 12.21], [4.01, 7.461, 16.868], [5.452, 5.758, 7.194], [6.585, 1.829, 10.479], [3.242, 7.932, 6.403], [4.287, 6.706, 6.587], [3.433, 10.347, 12.53], [4.372, 2.923, 6.596], [5.309, 5.519, 8.801], [2.431, 3.533, 11.168], [6.454, 6.949, 12.354], [6.943, 4.52, 17.685], [2.618, 9.049, 17.039], [2.629, 3.832, 22.383], [4.38, 5.246, 22.869], [4.339, 2.364, 16.998], [2.72, 5.762, 16.92], [4.379, 10.493, 22.882], [6.134, 6.358, 22.589], [7.436, 3.069, 14.856], [9.628, 3.828, 22.387], [0.879, 5.243, 22.869], [2.676, 0.768, 19.77], [5.636, 2.686, 15.52], [2.629, 1.106, 22.586], [9.894, 5.649, 19.495], [4.378, 9.119, 24.354], [1.368, 1.087, 15.528], [7.875, 3.87, 24.342], [5.955, 1.206, 20.04], [7.11, 4.661, 13.406], [9.63, 2.577, 23.971], [2.628, 9.08, 22.399], [4.376, 3.874, 24.34], [0.88, 10.491, 22.882], [8.84, 10.277, 12.144], [7.625, 10.656, 20.812], [1.026, 5.194, 20.671], [7.456, 0.47, 17.257], [0.9, 0.413, 20.71], [7.881, 5.244, 22.872], [0.879, 6.678, 24.4], [7.264, 2.724, 20.227], [4.38, 1.435, 24.399], [6.126, 3.833, 22.385], [6.127, 9.081, 22.399], [8.994, 6.209, 17.664], [3.73, 4.096, 17.883], [0.88, 1.433, 24.401], [0.882, 3.872, 24.34], [6.354, 7.07, 19.155], [2.63, 7.824, 23.978], [0.552, 2.272, 16.871], [7.885, 6.677, 24.403], [9.629, 1.1, 22.591], [6.131, 1.106, 22.589], [0.073, 7.5, 19.097], [9.684, 3.596, 18.913], [2.553, 9.206, 19.1], [1.533, 2.604, 19.289], [9.631, 6.356, 22.585], [9.628, 9.077, 22.398], [4.379, 6.679, 24.398], [5.834, 8.559, 20.402], [7.878, 10.491, 22.884], [6.13, 2.581, 23.97], [8.94, 0.776, 18.573], [2.829, 4.226, 19.902], [0.563, 9.632, 10.955], [8.206, 5.478, 20.612], [2.63, 2.582, 23.968], [4.448, 10.431, 20.754], [2.628, 6.358, 22.584], [3.12, 0.723, 17.764], [6.093, 9.77, 18.845], [10.036, 8.11, 17.056], [7.88, 1.432, 24.404], [9.631, 7.824, 23.978], [0.88, 9.119, 24.354], [6.131, 7.827, 23.98], [4.058, 2.35, 19.983], [7.875, 9.118, 24.356], [3.262, 1.768, 15.388], [0.256, 0.278, 14.096], [1.482, 7.351, 16.746], [8.204, 1.899, 13.516], [7.005, 6.467, 15.919], [1.08, 4.775, 17.843], [0.748, 9.808, 16.744], [9.56, 7.474, 15.233], [4.437, 4.99, 20.755], [1.552, 7.209, 10.083], [1.775, 8.152, 11.842], [4.175, 7.719, 20.737], [9.393, 1.641, 20.282], [4.657, 10.597, 14.407], [2.171, 7.631, 20.356], [6.168, 8.01, 17.094], [8.195, 9.045, 17.089], [9.932, 1.453, 12.694], [8.209, 1.714, 16.075], [5.725, 10.077, 16.184], [1.037, 2.788, 14.187], [2.959, 9.776, 15.188], [2.707, 4.738, 15.175], [6.38, 4.701, 19.765], [9.184, 6.124, 13.735]]}, "run_times": ["melt and quench of 2 cells with the learned potential PET-MAD, 64 runs (168 atoms): 2,161 to 6,933 s each on 4 vCPUs (AMD EPYC, Intel Xeon).", "r²SCAN relaxation, 127 runs (168 atoms): 713 to 6,654 s each on 16 vCPUs (AMD EPYC, Intel Xeon).", "HSE06 single point, 4 runs (168 atoms): 959 to 1,657 s each on 16 vCPUs (AMD EPYC, Intel Xeon).", "r²SCAN relaxation, with no result as it passed its time limit: 21,604 s on 16 vCPUs (Intel Xeon)."]}